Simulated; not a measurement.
{"case": "Se in place of N at the interface of Pt(311) on GaN(10-10)", "method": "The results below are calculated by density functional theory, and not measured. Each follows the name of its functional. The learned potential PET-MAD relaxed 84 starting structures. From its lowest, undistorted sites and displacements of the best, r²SCAN in our DFT code (PAW, 500 eV, Gaussian smearing of 0.1 eV) relaxed 16 to 0.02 eV/Å on a shifted 4×3 k-mesh, and gave the listed sites' values on 7×5. The slab has a dipole correction. Its two ends are held, at the distance that PET-MAD's relaxation or else the clean cell gave, unless r²SCAN's stress across it was over 0.3 GPa and so reset that. HSE06, also in our DFT code, ran on the whole cell at r²SCAN's structures. Its value is its difference from r²SCAN on 4×3, added to r²SCAN's. Taking that on 2×2 instead moves the energies and shifts that are given by up to 0.06 eV. For 3 of HSE06's sites our DFT code warned that a state with a gap or unpaired electrons might lie lower, which wasn't pursued. Band edges are the bulk crystal's in the same functional, placed in the cell by the potential at its atoms. For the lower density, only each region's lowest site, and any undistorted rival of a distorted one, were relaxed again by r²SCAN in a wider cell, with spin where they had it and values on 3×3. The meshes leave a change of under about 0.03 eV between the densities unresolved. A site has spin only where a moment is given. Nothing has spin–orbit coupling.", "check_against_measurements": "Too few measurements were found to check this method on compounds: r²SCAN missed 5 measured shifts of the barrier, all but one by hydrogen at an unknown density, by 0.06 eV (root mean square), against 0.14 eV for guessing no change. At contacts on Si and Ge the same method failed its checks of both segregation energies and shifts. No measurement tested a segregation or partition energy at a contact on a compound, which site is lowest, the barriers themselves, or any value in HSE06 or at the lower density.", "numerical_checks": "In 24 cases at contacts, r²SCAN single points in VASP came within 0.08 eV of our DFT code's for one segregation energy each and any shift, and a finer k-mesh moved those by up to 0.04 eV. A longer search found no lower site for that energy but for a form of Se in Si that only a dense sheet can take. A slab thinner by a fifth moved four dopants' energies at one contact by up to 0.07 eV from the semiconductor's interior and 0.13 eV from the metal's.", "limits": "This is one ordered interface at 0 K, with one dopant atom in each cell. It has no steps, dislocations, vacancies, clusters or second phases, which can dominate a real sample, and nothing tests whether so much of the dopant would dissolve.", "interface": "Calculated figures here are r²SCAN's, unless another method is named. Pt (fcc, space group Fm-3m, with a = 3.94 Å before straining) is laid with its (311) face on GaN(10-10), and its [1 −2 −1] direction along the semiconductor's [1 −2 1 0]. The semiconductor has r²SCAN's own lattice, and the contact is strained to fit it, by −1.1% along that direction and −2.8% across it. That leaves it under a mean compression of 3.6 GPa, which a relaxed film lacks. That stress raises a dopant's energy inside the contact by about 0.11 eV for each 5 Å³ that it adds, and does the opposite for one that shrinks the crystal. This orientation was picked because it fits a small cell, and needn't be the one in which a real film grows. The GaN ends in a plane of 3 Ga and 3 N. The next plane has 1 Pt, and the one over it 4 Pt. At the interface, 1 Pt lies off the contact's own sites, and is counted with it. The bonds from the semiconductor to the contact, up to 1.2 times the sum of the covalent radii, are 4 Ga–Pt of 2.41 to 2.87 Å and 3 N–Pt of 2.08 to 2.10 Å. The contact lacks 1 Pt, whose site 2.3 Å over the boundary is empty. The slab has 23 Å of the semiconductor under 15 Å of the contact. The contact's far face is held on the strained crystal's sites, and is bare. Hydrogen closes every bond of the semiconductor's far face. The learned potential PET-MAD searched over where the contact begins and how the two lie, with single atoms of Pt added or removed, and r²SCAN relaxed 10 of its lowest structures. The lowest of those was taken. Short anneals with that potential then found no lower arrangement of the same atoms. The search may have missed a lower structure, and kept only abrupt ones, so any mixing or further reaction of the two crystals is left out. The structure wasn't compared with a measured one.", "definitions": "The segregation energy is that of the cell with Se on the lowest site found at the interface, less that with it on the lowest found in one side's interior, both in place of N. It is negative where the dopant prefers the interface, which reaches from about 4.0 Å under the boundary to 4.1 Å over it. The boundary is the height at which GaN, below, meets Pt. The energies in sites count from that lowest site at the interface. Every cell is neutral and has one dopant, so in an interior too the dopants form a sheet. Its carriers can pass to the other side, 1 to 2 nm away, so that reference isn't a bulk crystal's at a set Fermi level. The shift is the doped cell's barrier for electrons less the clean cell's, from the electrostatic potential at the deep atoms of each side, so that it includes any band bending in the first 1 to 2 nm. The barrier for holes changes by as much the other way. A barrier lies between the Fermi level and a band edge of bulk GaN, and is negative where the Fermi level is in that band. It wasn't tried in place of Ga or Pt or as an interstitial, where it may lie lower.", "warnings": ["Inside GaN the dopant trades some charge with Pt, which lowers that reference by an amount that depends on its depth and density.", "Some of these results are doubtful; see the notes after them."], "dopant_density_in_1e14_per_cm2": 2.02, "segregation_energy_eV": {"from the interior of GaN": {"r2SCAN": -3.1, "HSE06": -3.2}}, "electron_barrier_shift_eV": {"r2SCAN": -0.56, "HSE06": -0.63}, "lowest_site_at_the_interface": {"relaxed_in": "r2SCAN", "place": "the first atomic layer of GaN", "sort": "in place of N", "height_over_the_boundary_A": -0.6, "neighbours": "3 Ga at 2.35 to 2.40 Å and 1 Pt at 2.40 Å", "replaces_atom": 94, "moved_off_that_site_A": 0.4}, "barriers_eV": {"r2SCAN": {"clean": {"for electrons": 1.44, "for holes": 0.92}, "doped": {"for electrons": 0.88, "for holes": 1.48}}, "HSE06": {"clean": {"for electrons": 1.94, "for holes": 1.25}, "doped": {"for electrons": 1.31, "for holes": 1.88}}}, "at_a_lower_density_in_r2SCAN": {"dopant_density_in_1e14_per_cm2": 0.67, "segregation_energy_eV": {"from the interior of GaN": -2.2}, "electron_barrier_shift_eV": -0.17, "neighbours_at_the_interface": "3 Ga at 2.37 to 2.39 Å and 1 Pt at 2.38 Å"}, "sites": [{"relaxed_in": "r2SCAN", "place": "the interior of GaN", "sort": "in place of N", "height_over_the_boundary_A": -11.9, "neighbours": "4 Ga at 2.30 to 2.35 Å", "replaces_atom": 78, "counts_as_the_interface": false, "energy_eV": {"r2SCAN": 3.1, "HSE06": 3.2}, "raises_the_upper_ends_levels_against_the_lowers_by_eV": {"r2SCAN": 2.29}}, {"relaxed_in": "r2SCAN", "place": "the sixth atomic layer of GaN", "sort": "in place of N", "height_over_the_boundary_A": -7.5, "neighbours": "4 Ga at 2.31 to 2.33 Å", "replaces_atom": 64, "counts_as_the_interface": false, "energy_eV": {"r2SCAN": 2.62}, "raises_the_upper_ends_levels_against_the_lowers_by_eV": {"r2SCAN": 1.8}}, {"relaxed_in": "r2SCAN", "place": "the third atomic layer of GaN", "sort": "in place of N", "height_over_the_boundary_A": -3.3, "neighbours": "3 Ga at 2.32 to 2.34 Å", "replaces_atom": 110, "largest_move_of_another_atom_A": 1.1, "counts_as_the_interface": true, "energy_eV": {"r2SCAN": 1.19, "HSE06": 1.18}, "electron_barrier_shift_eV": {"r2SCAN": -0.87, "HSE06": -0.96}}, {"relaxed_in": "r2SCAN", "place": "the first atomic layer of GaN", "sort": "in place of N", "height_over_the_boundary_A": -0.6, "neighbours": "3 Ga at 2.33 to 2.37 Å and 1 Pt at 2.38 Å", "replaces_atom": 114, "counts_as_the_interface": true, "energy_eV": {"r2SCAN": 0.52}, "electron_barrier_shift_eV": {"r2SCAN": -0.53}}, {"relaxed_in": "r2SCAN", "place": "the first atomic layer of GaN", "sort": "in place of N", "height_over_the_boundary_A": -0.6, "neighbours": "3 Ga at 2.35 to 2.40 Å and 1 Pt at 2.40 Å", "replaces_atom": 94, "moved_off_that_site_A": 0.4, "counts_as_the_interface": true, "energy_eV": {"r2SCAN": 0.0, "HSE06": 0.0}, "electron_barrier_shift_eV": {"r2SCAN": -0.56, "HSE06": -0.63}}, {"relaxed_in": "r2SCAN", "place": "the first atomic layer of GaN", "sort": "in place of N", "height_over_the_boundary_A": -0.5, "neighbours": "3 Ga at 2.35 to 2.48 Å and 1 Pt at 2.41 Å", "replaces_atom": 104, "moved_off_that_site_A": 0.5, "largest_move_of_another_atom_A": 0.6, "counts_as_the_interface": true, "energy_eV": {"r2SCAN": 0.32}, "electron_barrier_shift_eV": {"r2SCAN": -0.56}}], "change_in_an_electrons_potential_energy": {"about": "In r²SCAN, with the dopant on that lowest site: the median over the other atoms in slices of 4 Å, against the deep atoms of GaN.", "height_over_the_boundary_A": [-24, -22, -18, -14, -10, -6, -2, 2, 6, 10, 14], "eV": [0.0, 0.0, 0.0, 0.0, 0.0, 0.0, 0.07, 0.58, 0.55, 0.56, 0.56]}, "structures": {"about": "Cartesian positions in Å, both relaxed in r²SCAN. The doped one has the lowest site at the interface, and began from PET-MAD's relaxed structure. Atoms count from 1.", "cell": [[3.1829, 5.1839, 0.0], [-6.3657, 5.1839, 0.0], [0.0, 0.0, 54.2164]], "boundary_z": 32.01, "held_atoms": [1, 2, 3, 4, 17, 18, 19, 20, 33, 34, 35, 36, 49, 50, 51, 52, 53, 54, 141, 142, 149, 150, 157, 158, 165, 166], "clean": ["Ga 0.003 0.055 7.989", "N -3.180 8.450 8.123", "Ga -4.771 7.757 9.000", "N -4.771 5.823 8.976", "Ga -4.773 5.187 10.806", "N -1.590 8.416 10.818", "Ga -3.182 7.775 11.741", "N -3.182 5.823 11.734", "Ga -3.183 5.186 13.571", "N -3.183 3.232 13.575", "Ga -1.592 7.777 14.494", "N -1.592 5.824 14.492", "Ga -1.594 5.186 16.330", "N -1.594 3.233 16.331", "Ga -3.186 2.594 17.249", "N -0.002 5.825 17.249", "Ga 0.003 5.239 7.989", "N 0.003 3.266 8.123", "Ga -1.588 2.573 9.001", "N 1.595 5.823 8.976", "Ga 1.593 5.187 10.806", "N 1.593 3.232 10.818", "Ga 0.001 2.591 11.741", "N 0.001 0.639 11.734", "Ga -6.366 5.186 13.571", "N -3.183 8.416 13.575", "Ga -4.775 7.777 14.494", "N -4.775 5.824 14.492", "Ga -4.776 5.186 16.330", "N -1.594 8.417 16.331", "Ga -3.185 7.778 17.250", "N -3.185 5.825 17.249", "Ga -3.180 5.239 7.989", "N -3.180 3.266 8.123", "Ga -1.588 7.757 9.000", "N -1.588 5.823 8.976", "Ga -1.590 5.187 10.806", "N -1.590 3.232 10.818", "Ga -3.182 2.591 11.741", "N 0.001 5.823 11.734", "Ga 0.000 5.186 13.571", "N -0.001 3.233 13.575", "Ga -1.592 2.593 14.494", "N 1.591 5.824 14.492", "Ga 1.589 5.186 16.330", "N 1.589 3.233 16.331", "Ga -0.002 2.594 17.249", "N -0.002 0.641 17.249", "H 0.003 0.512 6.500", "H -3.180 8.093 7.168", "H 0.004 5.696 6.500", "H 0.003 2.909 7.168", "H -3.180 5.697 6.500", "H -3.180 2.909 7.168", "Ga -0.004 5.186 19.086", "N -0.004 3.233 19.086", "Ga -1.596 2.594 20.004", "N 1.587 5.825 20.005", "Ga 1.585 5.186 21.843", "N 1.585 3.233 21.843", "Ga -0.008 2.594 22.761", "N -0.009 0.641 22.765", "Ga 3.170 5.188 24.605", "N -3.191 8.418 24.598", "Ga -3.187 5.186 19.088", "N -3.187 3.233 19.087", "Ga -1.595 7.779 20.006", "N -1.595 5.826 20.006", "Ga -1.596 5.187 21.843", "N -1.597 3.234 21.841", "Ga -3.186 2.595 22.762", "N -0.005 5.826 22.762", "Ga -0.007 5.187 24.600", "N -0.011 3.234 24.596", "Ga -6.369 5.186 19.087", "N -3.187 8.417 19.087", "Ga -4.779 7.778 20.006", "N -4.778 5.825 20.008", "Ga -4.780 5.187 21.847", "N -1.596 8.418 21.845", "Ga -3.189 7.779 22.761", "N -3.186 5.826 22.764", "Ga -3.186 5.187 24.603", "N -3.184 3.234 24.599", "Ga 1.579 2.598 25.512", "N -4.782 5.829 25.510", "Ga -4.785 5.186 27.345", "N -1.593 8.418 27.337", "Ga -3.191 7.770 28.231", "N -3.190 5.826 28.246", "Ga -3.184 5.212 30.094", "N -3.186 3.259 30.089", "Ga -1.627 7.899 31.062", "N -1.657 5.940 31.061", "Ga -1.595 2.595 25.527", "N 1.576 5.827 25.530", "Ga 1.567 5.197 27.377", "N 1.577 3.245 27.344", "Ga 0.008 2.612 28.294", "N -0.010 0.662 28.254", "Ga -3.205 10.353 30.075", "N -3.207 8.422 30.034", "Ga -4.743 7.758 31.079", "N -4.803 5.825 30.945", "Ga -1.595 7.776 25.508", "N -1.592 5.822 25.527", "Ga -1.588 5.181 27.370", "N -1.593 3.229 27.372", "Ga -0.017 7.768 28.272", "N -0.019 5.814 28.350", "Ga -0.033 5.197 30.253", "N 0.025 3.252 30.167", "Ga -1.600 2.587 30.979", "N 1.622 5.834 31.016", "Pt 2.011 5.573 33.048", "Pt 0.577 2.207 34.222", "Pt 2.153 4.237 35.492", "Pt -5.792 6.114 36.656", "Pt -4.216 8.026 37.919", "Pt -1.785 3.054 33.333", "Pt -0.183 4.943 34.361", "Pt -1.847 1.635 35.580", "Pt -0.261 3.526 36.775", "Pt 1.338 5.441 37.948", "Pt -2.341 5.676 33.024", "Pt -1.047 7.704 34.253", "Pt -2.661 4.301 35.515", "Pt -1.091 6.170 36.737", "Pt -2.664 2.859 37.962", "Pt -4.751 4.704 32.700", "Pt -3.456 6.788 35.441", "Pt -1.843 8.773 36.655", "Pt -3.439 5.450 37.940", "Pt -3.514 8.194 33.199", "Pt -5.812 4.751 39.122", "Pt -4.232 6.637 40.386", "Pt -2.640 8.533 41.590", "Pt -4.232 5.237 42.849", "Pt -2.639 7.140 44.046", "Pt -4.255 3.844 45.312", "Pt -2.698 5.725 46.494", "Pt -1.103 7.622 47.716", "Pt -0.257 2.157 39.173", "Pt 1.342 4.051 40.374", "Pt -0.246 0.752 41.588", "Pt 1.346 2.649 42.826", "Pt -3.428 9.728 44.034", "Pt -5.047 6.437 45.300", "Pt -3.494 8.317 46.494", "Pt -5.081 5.030 47.716", "Pt -1.063 4.747 39.201", "Pt 0.533 6.641 40.410", "Pt -1.051 3.346 41.629", "Pt 0.549 5.241 42.846", "Pt -1.037 1.950 44.044", "Pt 0.526 3.844 45.300", "Pt 2.076 5.725 46.494", "Pt 0.489 2.438 47.716", "Pt -1.850 7.338 39.165", "Pt -3.448 4.044 40.408", "Pt -1.849 5.941 41.624", "Pt -0.257 7.830 42.865", "Pt -1.843 4.544 44.053", "Pt -0.274 6.433 45.310", "Pt -1.902 3.133 46.494", "Pt -0.307 5.030 47.716"], "doped": ["Ga 0.003 0.055 7.738", "N -3.180 8.450 7.872", "Ga -4.771 7.757 8.749", "N -4.771 5.823 8.725", "Ga -4.758 5.185 10.554", "N -1.574 8.414 10.567", "Ga -3.164 7.772 11.489", "N -3.166 5.820 11.482", "Ga -3.154 5.180 13.318", "N -3.153 3.227 13.323", "Ga -1.560 7.770 14.241", "N -1.562 5.817 14.239", "Ga -1.550 5.177 16.076", "N -1.548 3.224 16.078", "Ga -3.139 2.584 16.996", "N 0.043 5.815 16.995", "Ga 0.003 5.239 7.738", "N 0.003 3.266 7.872", "Ga -1.588 2.573 8.750", "N 1.595 5.823 8.725", "Ga 1.607 5.185 10.554", "N 1.609 3.230 10.567", "Ga 0.019 2.588 11.489", "N 0.017 0.636 11.482", "Ga -6.337 5.180 13.318", "N -3.153 8.411 13.323", "Ga -4.743 7.770 14.241", "N -4.745 5.818 14.239", "Ga -4.733 5.177 16.076", "N -1.548 8.408 16.078", "Ga -3.138 7.768 16.996", "N -3.140 5.815 16.995", "Ga -3.180 5.239 7.738", "N -3.180 3.266 7.872", "Ga -1.588 7.757 8.749", "N -1.588 5.823 8.725", "Ga -1.575 5.185 10.554", "N -1.574 3.230 10.567", "Ga -3.165 2.588 11.489", "N 0.017 5.820 11.482", "Ga 0.029 5.180 13.318", "N 0.030 3.227 13.323", "Ga -1.560 2.586 14.241", "N 1.621 5.817 14.239", "Ga 1.633 5.177 16.076", "N 1.635 3.224 16.078", "Ga 0.044 2.583 16.996", "N 0.043 0.631 16.996", "H 0.003 0.512 6.249", "H -3.180 8.093 6.917", "H 0.004 5.696 6.249", "H 0.003 2.909 6.917", "H -3.180 5.697 6.249", "H -3.180 2.909 6.917", "Ga 0.054 5.173 18.832", "N 0.056 3.220 18.833", "Ga -1.534 2.580 19.751", "N 1.646 5.811 19.750", "Ga 1.657 5.170 21.587", "N 1.660 3.217 21.590", "Ga 0.068 2.577 22.506", "N 0.066 0.624 22.504", "Ga 3.260 5.167 24.339", "N -3.101 8.397 24.347", "Ga -3.128 5.174 18.832", "N -3.127 3.221 18.833", "Ga -1.534 7.765 19.753", "N -1.536 5.812 19.751", "Ga -1.524 5.171 21.587", "N -1.523 3.218 21.587", "Ga -3.110 2.579 22.509", "N 0.068 5.809 22.506", "Ga 0.078 5.167 24.341", "N 0.078 3.216 24.343", "Ga -6.311 5.173 18.833", "N -3.126 8.404 18.834", "Ga -4.717 7.764 19.752", "N -4.718 5.811 19.753", "Ga -4.706 5.170 21.590", "N -1.521 8.402 21.591", "Ga -3.113 7.761 22.508", "N -3.112 5.808 22.510", "Ga -3.098 5.167 24.348", "N -3.096 3.214 24.348", "Ga 1.668 2.576 25.262", "N -4.696 5.808 25.249", "Ga -4.691 5.166 27.078", "N -1.486 8.396 27.092", "Ga -3.089 7.780 28.005", "N -3.094 5.828 27.977", "Ga -3.193 5.179 29.775", "N -3.067 3.257 29.829", "Ga -1.514 8.167 30.859", "Se -1.464 5.848 31.256", "Ga -1.505 2.579 25.275", "N 1.668 5.810 25.258", "Ga 1.686 5.168 27.088", "N 1.673 3.220 27.094", "Ga 0.106 2.571 28.056", "N 0.088 0.631 27.995", "Ga -3.102 10.391 29.853", "N -3.117 8.442 29.798", "Ga -4.607 7.729 30.923", "N -4.713 5.800 30.746", "Ga -1.505 7.755 25.262", "N -1.503 5.800 25.277", "Ga -1.489 5.152 27.120", "N -1.491 3.203 27.123", "Ga 0.092 7.744 28.038", "N 0.103 5.784 28.072", "Ga 0.333 5.065 29.876", "N 0.150 3.172 29.932", "Ga -1.501 2.613 30.872", "N 1.765 5.863 30.819", "Pt 1.941 5.597 32.929", "Pt 0.413 2.278 34.202", "Pt 2.052 4.336 35.426", "Pt -5.929 6.179 36.652", "Pt -4.325 8.099 37.904", "Pt -1.945 3.102 33.222", "Pt -0.298 4.996 34.347", "Pt -1.976 1.707 35.520", "Pt -0.356 3.587 36.753", "Pt 1.246 5.511 37.918", "Pt -2.642 5.744 33.342", "Pt -1.210 7.820 34.288", "Pt -2.776 4.314 35.594", "Pt -1.197 6.237 36.731", "Pt -2.751 2.915 37.972", "Pt -4.876 4.664 32.568", "Pt -3.616 6.884 35.516", "Pt -1.973 8.849 36.693", "Pt -3.544 5.517 37.980", "Pt -3.698 8.229 33.137", "Pt -5.906 4.808 39.138", "Pt -4.303 6.693 40.400", "Pt -2.697 8.576 41.602", "Pt -4.273 5.268 42.855", "Pt -2.666 7.157 44.047", "Pt -4.265 3.853 45.310", "Pt -2.698 5.725 46.494", "Pt -1.103 7.622 47.716", "Pt -0.330 2.217 39.170", "Pt 1.274 4.105 40.365", "Pt -0.304 0.792 41.592", "Pt 1.303 2.680 42.829", "Pt -3.458 9.746 44.039", "Pt -5.061 6.446 45.305", "Pt -3.494 8.317 46.494", "Pt -5.081 5.030 47.716", "Pt -1.133 4.806 39.189", "Pt 0.471 6.691 40.402", "Pt -1.098 3.388 41.622", "Pt 0.510 5.274 42.844", "Pt -1.064 1.969 44.043", "Pt 0.513 3.854 45.298", "Pt 2.076 5.725 46.494", "Pt 0.489 2.438 47.716", "Pt -1.934 7.397 39.171", "Pt -3.514 4.093 40.415", "Pt -1.900 5.981 41.619", "Pt -0.294 7.861 42.859", "Pt -1.865 4.564 44.047", "Pt -0.286 6.443 45.310", "Pt -1.902 3.133 46.494", "Pt -0.307 5.030 47.716"]}, "notes_on_the_results": {"warnings": ["In r²SCAN a site about halfway to the interior of GaN differs from the like site there by −0.48 eV, so that reference depends on its depth or its neighbours.", "In r²SCAN the segregation energy from GaN changes by +0.90 eV at the lower density, so the main value isn't a lone dopant's."]}, "run_times": ["r²SCAN relaxation in our DFT code, 24 runs (166 atoms): 388 to 1,192 s each on 16 vCPUs (AMD EPYC).", "search of the dopant's sites with the learned potential PET-MAD (166 atoms): 381 s on 16 vCPUs (AMD EPYC).", "r²SCAN single point in our DFT code, 18 runs (166 atoms): 92 to 1,020 s each on 16 vCPUs (AMD EPYC).", "HSE06 single point in our DFT code, 4 runs (166 atoms): 470 to 1,030 s each on 60 vCPUs (Intel Xeon).", "HSE06 single point in our DFT code, 4 runs (166 atoms): 207 to 306 s each on 32 vCPUs (AMD EPYC).", "r²SCAN relaxation in our DFT code, 8 runs (498 atoms): 1,059 to 1,768 s each on 60 vCPUs (Intel Xeon).", "r²SCAN single point in our DFT code, 4 runs (498 atoms): 662 to 1,451 s each on 60 vCPUs (Intel Xeon).", "r²SCAN band edges of a bulk crystal in our DFT code, 2 runs (4 atoms): 7 to 9 s each on 16 vCPUs (AMD EPYC).", "HSE06 band edges of a bulk crystal in our DFT code (4 atoms): 11 s on 16 vCPUs (AMD EPYC)."]}